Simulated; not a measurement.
{"title": "A matched pair for the selective deposition of Ru: Ru(EtCp)₂, with benzaldehyde as the inhibitor, on TiN(100) and on Si₃N₄", "precursor": "Ru(EtCp)₂ [bis(ethylcyclopentadienyl)ruthenium]", "inhibitor": "benzaldehyde", "series": ["Selective deposition: Ru(EtCp)₂ [bis(ethylcyclopentadienyl)ruthenium], after each inhibitor, on two surfaces. The first is bare TiN(100), and the second is amorphous Si₃N₄ with 4.3 NH₂ and 4.3 NH per nm²"], "method": "Plane-wave PAW DFT, on periodic slabs. Learned potentials quenched any glass and proposed the poses and paths, and r²SCAN+rVV10 refined the lowest, so it gives the structures, bond lengths and charges. The other functionals' energies are single points on those structures, with hybrids only where the slab has a gap. A lower pose or path may exist, and only a few sorts of first reaction were searched. On a layer those were up to three sorts at what is left of the surface, and one attack on the inhibitor.", "known_errors": "Such calculations failed our test of whether they predict a measured selectivity. A kinetic rule, which we fixed beforehand, turned their energies into a call of growth on one surface, on the other, or with no selectivity. It was right for 22 of 50 published cases (44%), where always saying “no selectivity” is right for 25. Of the 25 selective cases it got 6 and had 3 backwards, and it called 9 of the other 25 selective. Where all the functionals agreed it was right for 19 of 38. On 24 further cases it got 11, as does that same guess. This tests the slabs, the energies and that rule together, and says nothing of any one energy's accuracy. The simpler comparisons of rates that are given here weren't tested themselves, and neither they nor the methods' agreement should be read as a forecast of whether or where a film grows. Each surface is one small, ideal patch, which is taken to stay as it is. A rate is that of the most reactive site that was found, however scarce, so a face with few such sites can seem as reactive as one with many. Steps, grain boundaries, dirt, later reactions, the precursor's decomposition in the gas and the growth of nuclei are left out, so a ratio of first steps' rates isn't a film's selectivity. This method's transition states missed our check against measurements: r²SCAN+rVV10 put 18 of 19, mostly of small molecules on silicon and metals, lower against the gas than experiments do, and was off by 0.38 eV on average (76% of their mean size, or 3.7 decades in a rate at 250 °C), and rev-vdW-DF2 by 0.30 eV (59%). A second check judged r²SCAN+rVV10's mean errors by pass marks that we fixed beforehand. Its measurements are mostly of small molecules, and its desorptions mostly of weakly bound ones, near 200 K. The 55 free-energy barriers to desorption from metals were 22% off, mostly too high, which passes, but is no better than guessing one value for all (rev-vdW-DF2 was 30% off, mostly too low, and misses). Without Au and Ag r²SCAN+rVV10's error is 32%, which would miss. The 31 on bare oxides and graphite were 18% off, which passes (rev-vdW-DF2 was 29% off, and misses). The 20 prefactors of desorption were 1.5 decades off, mostly too high, which only just passes, but is no better than guessing one value for all. The 16 free-energy barriers to a first reaction on metals were 26% off, mostly too low, which misses (rev-vdW-DF2 was 26% off, mostly too low, and misses). The 14 free-energy barriers to a layer's decomposition on metals were 51% off, mostly too high, which misses, and is no better than guessing one value for all (rev-vdW-DF2 was 50% off, and misses). The worst was four times too high, in a perfect layer that left its fragments no free site, and 3 more layers gave no value. The 10 chances that a precursor reacts at a collision were 4.2 decades off, too high in 8, which misses, and is no better than guessing one value for all (rev-vdW-DF2 was 4.0 decades off, too high in 8, and misses). About half of those references are our estimates from the dose that saturates a face, whereas the calculation is for its best site. The 12 chances that H₂ or CH₄ reacts at a collision with a metal were 1.6 decades off, too high in 12, which passes (rev-vdW-DF2 was 1.0 decades off, too high in 10, and passes). The 43 full layers' densities were 27% off, which misses. On metals the outcome was right for 42 of 43 molecules that react on heating, and 18 of 27 that leave whole, which misses. Another 5 of its slowest cases hadn't ended. No rate was checked for a precursor of Mo, Ru or Hf, on a native oxide, or for any precursor on a layer. The Si₃N₄ slab isn't in its lowest form. The values here count from the slab as it was prepared, unless they say otherwise.", "definitions": "Energies are electronic ones, in eV, with no zero-point term. A binding energy, a top and a reaction energy count from the surface and the molecule apart, and are negative where they lie lower. A reaction's top is its highest saddle, or what stands in for one, and its products may lie higher still. Its barrier is that top above the whole molecule's bound state, as it's given. No barrier was searched between that state and the gas or a path's start, so the desorption barrier is taken as the binding's size. A reaction's values are those of the site where its path was followed, and its product may lie lower at another. A table of the fastest reaction's rates takes each method's own fastest at each temperature. But on a layer each reaction's way in from the gas was followed too, and gives the top where it's the harder step. A star marks what is bound to the surface, and ·H a molecule or ligand that has taken up a hydrogen.", "rates": {"about": "Rates are by transition-state theory, from each named method's energies on r²SCAN+rVV10's structures, with a value for each temperature. The spread is the range of the methods' logarithms. rev-vdW-DF2 and optB88-vdW are close kin, so their agreement shows little. Gases are ideal, with their translation, rigid rotation, symmetry number and spin. Calculated vibrations are r²SCAN+rVV10's harmonic ones, of the whole molecule and of the surface's light atoms that it engages. A small imaginary one counts as real, and any under 50 cm⁻¹ is raised to that. Estimated vibrations come from a rule of ours, which turns a gas's rigid motions into soft vibrations and is fitted to calculated ones, so their prefactors are only typical ones. On 919 calculated states, most of them outside that fit, it misses the free energy's thermal part by 12% on average (about 13-fold in a rate at 280 °C), and by far more with bulky ligands, so it's shifted to match a like calculated state where there is one. For a bulky precursor that is bonded or reacting on an insulator's layer, that shift instead comes from fits of ours to how tightly its structure is held, made on about 4,000 calculated states. With each face left out in turn, they miss those states' thermal part by 5% on average (about threefold in a rate at 250 °C). They're less sure in the most crowded states, and at a top that is no saddle. On a conductor's layer the same fits are used, and are less sure, since they were made on insulators. They're corrected there by half of their mean miss on the clean face, for that precursor or else for others. Every site is taken to cover 0.2 nm², to match the calculated one, to ignore its neighbours and to trap each molecule that strikes it while it's empty. Desorption follows from that by detailed balance. “At once” marks a constant over kT/h, about 10¹³ s⁻¹, where this theory fails and no spread is given. A reaction's rate is how fast an unreacted site is converted for good, if that were its only reaction. A product can fall back until its by-product leaves, or until a further step uses it up, which is assumed to take a second. Only the time that a site spends unreacted is counted, so a rate can exceed that step's. An H atom that splits off an arriving molecule on a metal is assumed not to return. The rate includes the wait for a molecule, so it can't exceed the collisions, and methods that all reach that limit may still differ on the barrier. Tunnelling, other conformers and a weakly bound molecule's free gliding are left out, so the spread isn't the whole error. These are single steps on an ideal face, and not rates of growth.", "celsius": [150, 250, 350], "pressures_Pa": {"precursor": 10, "inhibitor": 100}}, "surfaces": {"TiN(100)": {"is": "bare TiN(100)", "work_function_eV": {"r²SCAN+rVV10": 2.79}}, "Si₃N₄": {"is": "amorphous Si₃N₄ with 4.3 NH₂ and 4.3 NH per nm²", "note": "This is one patch of 1.2 nm² of one glass, whose sites differ from each other and from other patches'. Its top has tetrahedra that share an edge, which may be unusually reactive.", "slab's_band_edges_from_the_vacuum_eV": {"r²SCAN+rVV10": {"highest_filled": -4.53, "lowest_empty": -0.76}, "HSE06-D3(BJ)": {"highest_filled": -5.15, "lowest_empty": -0.75}}}}, "precursor_on_the_clean_surfaces": {"TiN(100)": {"doubts": ["Some of these results are doubtful; see the notes after them."], "whole_molecule": {"held_by": "no bond or hydrogen bond, going by distances", "shortest_distances_Å": {"its C to the face's Ti": 2.78}, "bader_charge_of_the_bound_molecule_e": -0.08, "binding_energy_eV": {"r²SCAN+rVV10": -1.09, "rev-vdW-DF2": -0.86, "optB88-vdW": -1.1, "spread": "0.24 eV (22%)"}, "vibrations": "calculated", "desorption": {"log10_prefactor_per_second_at_250_C": 17.9, "log10_rate_constant_per_second": {"r²SCAN+rVV10": [5.9, 8.2, 9.8], "rev-vdW-DF2": [8.6, 10.4, 11.6], "optB88-vdW": [5.8, 8.2, 9.7], "spread": [2.8, 2.2, 1.9]}}}, "fastest_reaction_by_r²SCAN+rVV10_at_250_C": {"equation": "Ru(EtCp)₂ → C₁₄H₁₇Ru* + H*, by C–H scission, on the face's metal atoms", "doubts": ["Some of these results are doubtful; see the notes after them."], "sort": "scission of one of its C–H bonds on the face's metal atoms", "lengths_at_its_top_Å": {"C–H, parting": 2.07}, "bader_charge_of_the_gas's_atoms_at_its_end_e": -1.14, "reaction_energy_eV": {"r²SCAN+rVV10": -0.68, "rev-vdW-DF2": -0.2, "optB88-vdW": -0.58, "spread": "0.48 eV (71%)"}, "vibrations": "calculated", "log10_prefactor_per_second_at_250_C": 13.2, "notes_on_the_results": {"doubts": ["By r²SCAN+rVV10 at 250 °C its H could return within a second, so its rate holds only if that H is carried off.", "On its path the molecule comes near its periodic image, so the values include that contact.", "Its reaction energy is that of a lower form of the product, to which no way was calculated."]}}, "other_reactions": [{"equation": "Ru(EtCp)₂ → C₁₄H₁₇Ru* + H*, by C–H scission, with the H going to the face's N", "doubts": ["Some of these results are doubtful; see the notes after them."], "r²SCAN+rVV10": {"reaction_energy_eV": -0.38}, "notes_on_the_results": {"doubts": ["At 250 °C its product mostly falls back.", "On its path the molecule comes near its periodic image, so the values include that contact."]}}, {"equation": "Ru(EtCp)₂ → Ru(EtCp)* + EtCp*", "r²SCAN+rVV10": {"reaction_energy_eV": -1.98}}], "notes_on_the_results": {"doubts": ["The program warned of the electronic state or energy of the bound molecule (density in vacuum)."]}}, "Si₃N₄": {"doubts": ["Some of these results are doubtful; see the notes after them."], "whole_molecule": {"held_by": "no bond or hydrogen bond, going by distances", "shortest_distances_Å": {"its H to the face's Si": 2.65}, "bader_charge_of_the_bound_molecule_e": -0.01, "binding_energy_eV": {"r²SCAN+rVV10": -0.91, "rev-vdW-DF2": -0.8, "optB88-vdW": -1.08, "HSE06-D3(BJ)": -1.05, "ωB97M-V": -1.04, "spread": "0.28 eV (31%)"}, "vibrations": "calculated", "desorption": {"log10_prefactor_per_second_at_250_C": 17.6, "log10_rate_constant_per_second": {"r²SCAN+rVV10": [8.0, 9.8, 11.0], "rev-vdW-DF2": [9.3, 10.9, 12.0], "optB88-vdW": [6.0, 8.2, 9.7], "HSE06-D3(BJ)": [6.3, 8.5, 9.9], "ωB97M-V": [6.5, 8.6, 10.0], "spread": [3.3, 2.7, 2.3]}}}, "fastest_reaction_by_r²SCAN+rVV10_at_250_C": {"equation": "N–H* + Ru(EtCp)₂ → N–Ru(EtCp)* + EtCpH", "doubts": ["Some of these results are doubtful; see the notes after them."], "sort": "exchange of its EtCp with the face's N–H", "lengths_at_its_top_Å": {"N–H, parting": 1.43, "H–C, forming": 1.29, "Ru–N, forming": 2.11}, "reaction_energy_with_the_by_product_in_the_gas_eV": {"r²SCAN+rVV10": 1.74, "rev-vdW-DF2": 1.67, "optB88-vdW": 1.47, "HSE06-D3(BJ)": 1.69, "ωB97M-V": 1.82, "spread": "0.35 eV (20%)"}, "desorption_barrier_of_the_by_product_eV": {"r²SCAN+rVV10": 0.66, "rev-vdW-DF2": 0.56, "optB88-vdW": 0.74, "HSE06-D3(BJ)": 0.54, "ωB97M-V": 0.48, "spread": "0.26 eV (39%)"}, "vibrations": "calculated", "log10_prefactor_per_second_at_250_C": 12.3, "notes_on_the_results": {"doubts": ["A stretch of its way has no located saddle, and a higher one may lie there.", "A path with a saddle 0.18 eV lower was passed over, for its poorer product or its other stages."]}}, "notes_on_the_results": {"doubts": ["The bound molecule comes within 2.7 Å of its periodic image, so its energy includes that contact."]}}}, "inhibitor_on_the_clean_surfaces": {"TiN(100)": {"whole_molecule": {"held_by": "1 bond between its O and the face's Ti and 4 bonds between its C and the face's Ti", "shortest_distances_Å": {"its O to the face's Ti": 1.95, "its C to the face's Ti": 2.53}, "its_most_stretched_bond": "O–C, by 11%", "bader_charge_of_the_bound_molecule_e": -1.15, "binding_energy_eV": {"r²SCAN+rVV10": -2.34, "rev-vdW-DF2": -1.88, "optB88-vdW": -2.06, "spread": "0.46 eV (20%)"}, "vibrations": "calculated", "desorption": {"log10_prefactor_per_second_at_250_C": 19.1, "log10_rate_constant_per_second": {"r²SCAN+rVV10": [-8.3, -3.0, 0.5], "rev-vdW-DF2": [-2.8, 1.4, 4.2], "optB88-vdW": [-4.9, -0.3, 2.8], "spread": [5.5, 4.4, 3.7]}}}, "fastest_reaction_by_r²SCAN+rVV10_at_250_C": {"equation": "benzaldehyde → C₇H₅O* + H*, by C–H scission, on the face's metal atoms", "doubts": ["Some of these results are doubtful; see the notes after them."], "sort": "scission of one of its C–H bonds on the face's metal atoms", "lengths_at_its_top_Å": {"C–H, parting": 2.08}, "bader_charge_of_the_gas's_atoms_at_its_end_e": -1.34, "reaction_energy_eV": {"r²SCAN+rVV10": -0.74, "rev-vdW-DF2": -0.29, "optB88-vdW": -0.54, "spread": "0.45 eV (61%)"}, "vibrations": "calculated", "log10_prefactor_per_second_at_250_C": 13.6, "notes_on_the_results": {"doubts": ["By r²SCAN+rVV10 at 250 °C its H could return within a second, so its rate holds only if that H is carried off.", "Its reaction energy is that of a lower form of the product, to which no way was calculated."]}}, "other_reactions": [{"equation": "benzaldehyde → C₇H₆O*, with new covalent bonds", "r²SCAN+rVV10": {"reaction_energy_eV": -1.45}, "notes_on_the_results": {"doubts": ["At 250 °C its product mostly falls back."]}}, {"equation": "benzaldehyde → C₇H₅O* + H*, by C–H scission, with the H going to the face's N", "notes_on_the_results": {"doubts": ["At 250 °C its product mostly falls back."]}}]}, "Si₃N₄": {"whole_molecule": {"held_by": "1 hydrogen bond between its O and the face's H", "shortest_distances_Å": {"its O to the face's H": 2.09}, "bader_charge_of_the_bound_molecule_e": -0.05, "binding_energy_eV": {"r²SCAN+rVV10": -0.83, "rev-vdW-DF2": -0.73, "optB88-vdW": -0.89, "HSE06-D3(BJ)": -0.89, "ωB97M-V": -0.85, "spread": "0.16 eV (19%)"}, "vibrations": "calculated", "desorption": {"log10_prefactor_per_second_at_250_C": 17.2, "log10_rate_constant_per_second": {"r²SCAN+rVV10": [8.7, 10.3, 11.4], "rev-vdW-DF2": [9.9, 11.3, 12.3], "optB88-vdW": [8.0, 9.8, 11.0], "HSE06-D3(BJ)": [8.0, 9.8, 11.0], "ωB97M-V": [8.5, 10.2, 11.3], "spread": [1.9, 1.5, 1.3]}}}, "fastest_reaction_by_r²SCAN+rVV10_at_250_C": {"equation": "benzaldehyde → C₇H₆O*, with new covalent bonds", "doubts": ["Some of these results are doubtful; see the notes after them."], "sort": "a reaction in which the face's Si–N bond parts", "lengths_at_its_top_Å": {"Si–N, parting": 1.84, "O–Si, forming": 2.38, "C–N, forming": 1.65}, "bader_charge_of_the_gas's_atoms_at_its_end_e": -0.48, "reaction_energy_eV": {"r²SCAN+rVV10": -1.45, "rev-vdW-DF2": -1.25, "optB88-vdW": -1.35, "HSE06-D3(BJ)": -1.54, "ωB97M-V": -1.54, "spread": "0.29 eV (20%)"}, "vibrations": "calculated", "log10_prefactor_per_second_at_250_C": 11.1, "notes_on_the_results": {"doubts": ["Its reaction energy is that of a lower form of the product, to which no way was calculated."]}}, "other_reactions": [{"equation": "N–H* + benzaldehyde → N–(benzaldehyde·H)*", "r²SCAN+rVV10": {"reaction_energy_eV": -1.02}, "notes_on_the_results": {"doubts": ["At 250 °C its product mostly falls back."]}}, {"equation": "NH₂* + benzaldehyde → N=C₇H₆* + H₂O", "doubts": ["Some of these results are doubtful; see the notes after them."], "r²SCAN+rVV10": {"reaction_energy_with_the_by_product_in_the_gas_eV": -0.1}, "notes_on_the_results": {"doubts": ["Its saddle is very loose, or another motion's."]}}]}}, "inhibitor_layers": {"TiN(100)": {"form": "a layer of whole benzaldehyde molecules (benzaldehyde → benzaldehyde*)", "doubts": ["Some of these results are doubtful; see the notes after them."], "molecules_in_the_cell": 4, "molecules_per_nm2": 2.2, "height_Å": 3.6, "bonds_to_the_face": {"O–Ti": {"for_each_molecule": 1.0, "mean_Å": 1.96}, "C–Ti": {"for_each_molecule": 1.5, "mean_Å": 2.56}}, "share_of_the_face_hidden_from_above": 0.89, "widest_opening_from_above_Å": 1.1, "widest_opening_with_one_missing_Å": 6.0, "notes_on_the_results": {"doubts": ["In the full layer 2 of the 4 molecules carry an unpaired electron."]}}, "Si₃N₄": {"form": "a layer of C₇H₇O from benzaldehyde, held by C–N bonds, in place of some of the face's H (benzaldehyde + H* → C₇H₇O*)", "molecules_in_the_cell": 5, "molecules_per_nm2": 4.3, "height_Å": 5.8, "bonds_to_the_face": {"C–N": {"for_each_molecule": 1.0, "mean_Å": 1.44}}, "hydrogen_bonds": {"the face's N–H to its O": {"for_each_molecule": 0.4, "mean_Å": 2.0}, "its O–H to the face's N": {"for_each_molecule": 0.4, "mean_Å": 1.89}}, "share_of_the_face_hidden_from_above": 0.97, "widest_opening_from_above_Å": 1.0, "widest_opening_with_one_missing_Å": 2.8, "face's_protons_left_in_the_cell": {"N–H": 10}, "notes_on_the_results": {"doubts": ["By r²SCAN+rVV10 this form wouldn't be taken up in 100 s at 100 Pa and then stay for a second, between 100 and 300 °C, so the layer may not form."]}}}, "precursor_on_a_full_layer": {"TiN(100)": {"note": "These take the layer as given, though r²SCAN+rVV10 doesn't show it to stay at 350 °C.", "cell": "1.78 nm², with 216 atoms in the slab and its layer, 2×2 k-points and a cutoff of 540 eV", "not_searched": ["No attack on the inhibitor was searched, since none of the usual sorts suits it and this precursor.", "The clean face's reaction Ru(EtCp)₂ → Ru(EtCp)* + EtCp* wasn't searched here."], "whole_molecule": {"held_by": "no bond or hydrogen bond, going by distances", "shortest_distances_Å": {"its H to an inhibitor's O": 2.48}, "height_of_its_Ru_above_the_undisturbed_layer's_highest_heavy_atom_Å": 2.6, "bader_charge_of_the_bound_molecule_e": 0.0, "binding_energy_eV": {"r²SCAN+rVV10": -0.88, "rev-vdW-DF2": -0.77, "optB88-vdW": -1.06, "spread": "0.29 eV (33%)"}, "vibrations": "estimated", "desorption": {"log10_prefactor_per_second_at_250_C": 18.2, "log10_rate_constant_per_second": {"r²SCAN+rVV10": [9.1, 10.9, 12.0], "rev-vdW-DF2": [10.3, 11.9, 12.9], "optB88-vdW": [6.9, 9.1, 10.6], "spread": [3.4, 2.8, 2.3]}}}}, "Si₃N₄": "It wasn't calculated, since this layer isn't shown to stay at any of these temperatures, by any of the methods."}, "precursor_on_a_layer_with_one_molecule_missing": {"Si₃N₄": "It wasn't calculated, since this layer isn't shown to stay at any of these temperatures, by any of the methods."}, "comparison": {"about": "These are calculated steps on ideal slabs, and no forecast of whether or where a film grows, even where the methods agree. A rule that we built on such steps called 22 of 50 published cases of selective deposition rightly (44%), where always saying “no selectivity” gets 25. What follows comes from the same states as the rates above. The precursor's uptake is how often an empty site gains it for at least a second. Where the bound molecule stays that long, every collision is assumed to count, less any that a calculated saddle before that state turns back. Otherwise it's the collisions times the chance of its likeliest reaction that leaves its central atom there. It has a range where a product can fall back or carry that atom off, or where the whole molecule, if it ignored its neighbours, would fill most sites but leaves within a second, as the further step that uses that state up takes a second or no time. Where r²SCAN+rVV10 has a by-product leave within that second, its calculated exit is the further step, and gives no range. By our own criterion the inhibitor stays where a lone molecule takes the layer's form within 100 s at 100 Pa, and then can't return to the gas within a second. A form that loses an H to a metal, or an acidic one to a bare metallic nitride's N or a metal's adsorbed O (whose hop to the metal is assumed), stays instead unless it's over 0.2 eV uphill in free energy, with that H adsorbed or gone as H₂ at 0.1 Pa, and always where we lack the H's energy. The layer is then taken to be complete, unless heat removes one of its molecules, or takes one over the top of a scission on a metal (other than a β hydrogen's), within a second, which may only thin it, and the precursor then has no rate. Nor has it where a form that wouldn't last crosses such a top, or loses one of two fragments other than H, sooner than it returns to the gas. Otherwise, where no form stays the surface is taken to be clean, though a few molecules may still break there, and where only another form does, whose layer wasn't calculated, the precursor has no rate. A layer is full by our own cut-off on what a further molecule gains, and a missing molecule's site is as it was before the inhibitor came. Further bonds, cross-links and reactions of a molecule's leftover ligands are left out, and only a few sorts of loss were searched. A form that has given off a by-product is assumed not to return, though on a hydroxylated oxide it might, by taking a neighbouring OH's proton.", "the_inhibitor's_fate": {"TiN(100)": {"r²SCAN+rVV10": ["stays", "stays", "doesn't stay"], "rev-vdW-DF2": ["stays", "doesn't stay", "doesn't stay"], "optB88-vdW": ["stays", "is thinned by heat", "doesn't stay"]}, "Si₃N₄": {"r²SCAN+rVV10": ["reacts too slowly to stay", "doesn't stay", "doesn't stay"], "rev-vdW-DF2": ["reacts too slowly to stay", "doesn't stay", "doesn't stay"], "optB88-vdW": ["reacts too slowly to stay", "doesn't stay", "doesn't stay"], "ωB97M-V": ["reacts too slowly to stay", "reacts too slowly to stay", "doesn't stay"]}}, "log10_of_the_precursor's_uptake_on_TiN(100)_over_that_on_Si₃N₄": {"without the inhibitor": {"r²SCAN+rVV10": ["16.6 to 21.8", "13.5 to 17.7", "11.4 to 15.0"], "rev-vdW-DF2": ["14.8 to 18.7", "12.1 to 15.2", "10.2 to 12.9"], "optB88-vdW": ["14.2 to 17.1", "11.6 to 13.9", "9.8 to 11.8"], "spread": [4.7, 3.8, 3.2]}}, "at_250_C": {"the inhibitor": "By r²SCAN+rVV10, on TiN(100) the inhibitor stays, and on Si₃N₄ it doesn't stay. On TiN(100) the full layer's last molecule desorbs in about 10^0 s. On TiN(100) no rate is given for the layer's loss by H₂. By rev-vdW-DF2, on TiN(100) it doesn't stay. By optB88-vdW, on TiN(100) it is thinned by heat.", "without the inhibitor": "By r²SCAN+rVV10, on TiN(100) the precursor is taken up by reacting (Ru(EtCp)₂ → C₁₄H₁₇Ru* + H*, by C–H scission, on the face's metal atoms), at about 10^-3 s⁻¹, or at about 10^1 s⁻¹ if the product of another path (Ru(EtCp)₂ → C₁₄H₁₇Ru* + H*, by C–H scission, with the H going to the face's N), which can fall back, is used up at once. On TiN(100) that holds only if the H that it loses doesn't return. On Si₃N₄ the precursor is taken up by reacting (N–H* + Ru(EtCp)₂ → N–Ru(EtCp)* + EtCpH), at under 10^-10 s⁻¹. On Si₃N₄ part of that reaction's way has no calculated top, so the rate may be too high. On Si₃N₄ that reaction may have an easier way than the one that is given, so the rate may be too low. Its calculated uptake is at least tenfold faster on TiN(100) by all 3 methods."}}, "run_times": {"about": "Measured hours of all the calculations that this pair draws on, most of which other records share. A card is a GPU.", "programs": ["dft", "dft", "PET-MAD-S 1.6.0", "simple-dftd3 1.7"], "r²SCAN+rVV10": {"core_hours": 2363.69, "card_hours": 0.33}, "rev-vdW-DF2": {"core_hours": 139.6}, "optB88-vdW": {"core_hours": 131.19}, "HSE06-D3(BJ)": {"core_hours": 6.25, "card_hours": 0.1}, "ωB97M-V": {"core_hours": 15.37, "card_hours": 0.17}, "searches, and other runs": {"core_hours": 556.03, "card_hours": 0.33}}}